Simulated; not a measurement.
{"formula": "La2ZrN2S2", "space_group": "I4/mmm", "property": "effective masses", "method": {"name": "r²SCAN without spin–orbit coupling or phonons, as the bare bands' conductivity masses, averaged over each edge's carriers at 300 K", "program": "The DFT code and BoltzTraP2 26.3.1", "known_error": "In our tests against HSE06 with spin–orbit coupling, r²SCAN's mean masses were 8% off for the electrons of 12 semiconductors and 13% off for the holes of nine, which were mostly too light."}, "notes": ["A carrier's mass is the harmonic mean over directions.", "The distance to the next band is the least at one k-point, among the states within 0.1 eV of the edge.", "Spin–orbit coupling splits a degenerate valence top, and can make the holes' density-of-states mass lighter.", "Values are capped at 50 mₑ. A heavier mass is only rough, and the interpolation's noise can make it far too light."], "structure": {"cell": {"a": 4.272, "c": 14.745}, "sites": [["La", "4e", 0, 0, 0.3808], ["Zr", "2a", 0, 0, 0], ["N", "4c", 0, 0.5, 0], ["S", "4e", 0, 0, 0.1778]], "relaxed_in": "r²SCAN", "starting_structure": "a calculated one from the Alexandria database"}, "values": {"electron_mass_mₑ": 0.34, "electron_masses_by_direction_mₑ": {"in the ab plane": 0.23, "along c": "over 50"}, "electron_density_of_states_mass_mₑ": 0.92, "effective_density_of_conduction_states_at_300_K_per_cm3": 2.2e+19, "conduction_bottom_at": "Γ", "distance_to_the_next_conduction_band_eV": 0.1, "hole_mass_mₑ": 0.46, "hole_masses_by_direction_mₑ": {"in the ab plane": 0.32, "along c": 4.4}, "hole_density_of_states_mass_mₑ": 1.1, "effective_density_of_valence_states_at_300_K_per_cm3": 2.9e+19, "valence_top_at": "Γ", "distance_to_the_next_valence_band_eV": 0.0}, "ground_state": {"method": "r²SCAN", "program": "dft", "energy_above_hull_meV_per_atom": 29, "magnetic_order": "none"}, "notes_on_the_results": {"notes": ["Electrons, whose edge lies at Γ: 0.23 mₑ in the ab plane and 54 along c, with a harmonic mean of 0.34. Their density-of-states mass, with all bands and valleys, is 0.92 mₑ. At the edge's own wavevector, the next band lies 0.33 eV higher. Among the states within 0.1 eV of the edge, that vertical distance falls to about 0.10 eV.", "Two bands meet at the valence top.", "The remaining notes are on the crystal's structure and ground state.", "At its size, the gap in r²SCAN is typically 20 to 40% too narrow, by our tests, and can be under half the real one."]}, "run_times": {"this_property": ["r²SCAN single point with band energies, 4 runs (7 atoms, 64 k-points): from 9 s (bands at 48 k-points) to 20 s (bands at 246 k-points) on 4 vCPUs (AMD EPYC), summing to 57 s.", "r²SCAN single point with band energies, 2 runs (7 atoms, 64 k-points, bands at 320 k-points): 10 to 16 s each on 16 vCPUs (AMD EPYC).", "BoltzTraP2, band interpolation and Boltzmann transport (7 atoms, 5 bands, 529 irreducible k-points): 22 s on 4 vCPUs (AMD EPYC).", "Together these used 12 vCPU-minutes."]}}